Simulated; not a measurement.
{"formula": "Fr2Bi2O5", "space_group": "P1", "property": "spin–orbit splittings at the band edges", "method": {"name": "r²SCAN with spin–orbit coupling", "program": "dft", "known_error": "In our tests on 11 semiconductors with no atom heavier than tellurium, r²SCAN's split-off energies were typically 5% under the measured ones (in Carrier and Wei, arXiv:cond-mat/0403409), while its gaps are usually too narrow, and its spin splittings have had only one test against measurement (Sakano et al., arXiv:1205.3005)."}, "notes": ["The bands, and so the gap, were made self-consistent with spin–orbit coupling, with no atom moved.", "Coordinates of k are in the reciprocal axes of the conventional cell.", "The remaining notes are on the crystal's structure and ground state.", "Nearly all the compounds of Fr from which the hull is built are copies of like elements' compounds, so a missing competing phase is likelier than usual.", "The gap in r²SCAN is typically 20 to 30% too narrow, by our tests."], "structure": {"cell": {"a": 5.909, "b": 6.651, "c": 6.955, "alpha": 65.49, "beta": 69.51, "gamma": 62.05}, "sites": [["Fr", "1a", 0, 0, 0], ["Fr", "1a", 0.2302, 0.281, 0.2864], ["Bi", "1a", 0.42, 0.5265, 0.6177], ["Bi", "1a", 0.7677, 0.7611, 0.6956], ["O", "1a", 0.0557, 0.4827, 0.8569], ["O", "1a", 0.0972, 0.8522, 0.5037], ["O", "1a", 0.5041, 0.5719, 0.8647], ["O", "1a", 0.5524, 0.0525, 0.7907], ["O", "1a", 0.6929, 0.7449, 0.4373]], "relaxed_in": "r²SCAN", "starting_structure": "a guess, made by putting other elements into another crystal's structure, with its cell estimated from like compounds, by learned potentials and a fit to DFT's volumes"}, "values": {"r²SCAN_gap_without_the_coupling_eV": 2.27, "r²SCAN_gap_with_the_coupling_eV": 2.23, "valence_top_at": "near k = (0.33, 0.55, 0.5)", "conduction_bottom_at": "near k = (0.08, 0.17, 0.06)", "valence_spin_splitting_meV": 29, "conduction_spin_splitting_meV": 54, "conduction_spin_splitting_coefficient_α_eV_Å": 0.21}, "ground_state": {"method": "r²SCAN", "program": "dft", "energy_above_hull_meV_per_atom": 5, "magnetic_order": "none"}, "notes_on_the_results": {"notes": ["Without the coupling, neither edge is a threefold level that lies clear of the other bands, so no split-off energy is given.", "Spins at the valence edge: the band's two branches lie 29 meV apart, with their spins roughly along [1 0 0]. The edge is a valley away from the k-points at which time reversal makes them meet, so it has no linear coefficient. Of such points the band comes nearest to the edge at the zone-boundary point k = (0.5, 0.5, 0.5), 23 meV lower, near which its branches part by 2αk, with α of 0.15 eV Å roughly along [3 1 −1] and 0.05 across it.", "Spins at the conduction edge: the band's two branches lie 54 meV apart. The edge lies 0.159 Å⁻¹ from Γ, where time reversal makes them meet, and 25 meV lower than the band there. Near Γ they part by 2αk, with a linear coefficient α of 0.21 eV Å roughly along [1 −3 −1], 0.12 roughly along [3 −1 0], and next to nothing at right angles to both. The spins circle round the point at right angles to k, in Rashba's pattern. Their component along any one axis makes up at most 76% of their squared length, with each direction of k weighted by its splitting squared. Rashba's pattern makes up 89% of the spins' squared length, with the same weights."]}, "run_times": {"this_property": ["r²SCAN+SOC single point with band energies (9 atoms, 48 k-points, with a search for the band edges over many further k-points): 8.6 min on 16 vCPUs (Intel Xeon)."]}}